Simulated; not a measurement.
{"film": "amorphous Ga–Zn oxide (Ga:Zn = 5:1)", "defect": "one added H", "method": "Plane-wave PAW DFT in VASP 6.6.1, with the potentials In_d, Ga_d_GW, Zn, O and H, at 450 eV, in a periodic amorphous cell of about 72 metal atoms, made self-consistent at the one k-point (¼, ¼, ¼). Each run begins with a rough one in PBEsol, which in a charged cell gives a BRMIX warning, as it starts from neutral atoms. Every run is a single point at a structure that r²SCAN relaxed in our DFT code, in a cell that a learned potential had quenched. A defect's structure is a minimum from a search about one site. It needn't be the lowest there, nor its charge the stable one. The cell has one defect for about 100 O, and a uniform background cancels any charge. Its O are matched to the perfect film's by the least movement, which also names any vacant site, and a distance from the defect is from the nearest of that site and its H. r²SCAN and LAK are meta-GGAs, and HSE06 is a screened hybrid. A quadrupole coupling, as NMR sees it, is C_Q = eQV_zz/h, where V_zz is the largest principal value in size of the electric field gradient at the nucleus, with the atoms at rest and no spin. η is that tensor's asymmetry, from 0 to 1, and near 1 the sign of C_Q means little. Q is 2.85783 for ²H, −25.58 for ¹⁷O, 772 for ¹¹⁵In, 107 for ⁷¹Ga and 122 for ⁶⁷Zn, in mb (Pyykkö, Mol. Phys. 116, 1328, 2018), the last good to 8%. The cores are frozen, so their polarisation is left out. The atoms described are any H, any hydroxyl's O, the nearest metal to any H on metal and, where electrons are trapped, the nearby metal or pair of metals whose spheres gain most s electrons in r²SCAN. Beside an H, those must also match the metals that hold the electrons in our DFT code. If that leaves no O or no metal, the most changed one is added, which is that within 4 Å whose 1s level the defect moves most, up or down. In, Ga and Zn count as bonded to O within 2.65, 2.35 and 2.5 Å, and to H within 2.45, 2.2 and 2.25, and H to O within 1.3.", "film's_making": "The film is modelled by 8 cubic, periodic and stoichiometric cells of 174 atoms, with no surface and no hydrogen of their own. A learned potential cooled each from a melt, at 10 K/ps from 1,900 to 700 K, at no pressure. r²SCAN relaxed the cells to zero pressure, though a cube keeps a shear stress of about 1 GPa, and aged them: it put a vacancy (neutral, and +2) or a proton at each O, or a hydride beside each metal atom, relaxed, undid that and relaxed again, and kept any form that was over 0.04 eV lower with no O–O or metal–metal bond. A wider search can still find lower ones. A sputtered or ALD film isn't made so, and its structure may differ.", "known_errors": "Against PySCF's r²SCAN with all electrons in 11 small molecules, the gradients at In, Ga and Zn were on average 10 to 12% too small with the usual potentials, and 2 to 4% with semicore ones, which free the next s and p shells. With either they were about 4% too small at O, and 3% too large at H. In four cells of amorphous InGaZnO₄, semicore potentials raised In's by 10%, Ga's by 9% and Zn's by 4%. No value here is corrected for that. In five defects' cells with the usual potentials, a cutoff of 600 eV or four k-points moved an element's in r²SCAN by under 1% on average. No larger cell was tried, and no second code has repeated a film.", "lab_check": "Against seven measured couplings of Zn, Ga and O in crystalline oxides and hydroxides, r²SCAN's median miss was 20%, which misses our bar of 15%, LAK's 20% and HSE06's 18%. r²SCAN's were 20 to 26% too small at three Ga, 43% at the one Zn, and up to 17% too large at three O. With semicore potentials, which we tried afterwards, its median miss was 18%. We found none at In or H, or in a film.", "series": "Quadrupole couplings: added H atoms in amorphous Ga–Zn oxide (Ga:Zn = 5:1)", "cell": {"name": "cell 3, site 145", "atoms_with_no_defect": "Ga60 Zn12 O102", "side_Å": 12.83, "film's_density_g/cm³": 5.2}, "charge": "+1", "hydrogen_is": "a hydroxyl", "atoms_within_4_Å_of_the_defect_or_described_below,_by_their_numbers_in_this_cell,_xyz_in_Å": "H 174: 0.00 0.00 0.00; O 94: 0.46 -0.78 -0.35; O 164: -1.93 0.58 0.52; Ga 59: 1.93 -1.27 0.63; Zn 62: -2.25 -0.56 -1.10; O 122: 0.44 0.88 -2.40; Ga 35: 0.45 -1.00 -2.39; O 145: 2.00 -0.08 1.99; O 135: -0.15 2.90 0.35; Zn 71: 0.36 2.62 -1.52; O 167: -1.22 -1.80 -2.23; Ga 48: -1.87 2.37 0.83; Zn 63: -2.39 -0.41 2.14; O 95: 2.77 2.10 0.42; O 165: -0.63 -0.33 3.48; Ga 3: 1.00 0.48 3.44; O 153: 1.80 -3.09 0.49; O 152: 1.98 -2.12 -2.33; Ga 36: 1.56 3.14 1.43; O 121: 0.82 2.26 2.99; O 87: -3.34 -1.88 -0.19; O 114: 3.73 -0.88 0.27; O 89: -3.13 0.74 -2.36; Ga 10: 3.67 0.72 1.42", "about_this_form": ["The film doesn't go back once this defect is undone, so its changes include a lasting rearrangement."], "nuclei": [{"nucleus": "²H of atom 174", "is": "a hydroxyl's H", "neighbours_(and_how_many_O_each_metal_has)": "nearest O at 0.973 and 2.08 Å; its O has Ga at 1.83 Å (4 O), Ga at 2.06 Å (5 O)", "C_Q_MHz": {"r²SCAN": 0.271, "LAK": 0.271, "HSE06": 0.273}, "η": {"r²SCAN": 0.1, "LAK": 0.1, "HSE06": 0.1}}, {"nucleus": "¹⁷O of atom 94", "is": "a hydroxyl's O", "neighbours_(and_how_many_O_each_metal_has)": "Ga at 1.83 Å (4 O), Ga at 2.06 Å (5 O); H at 0.973 Å", "from_the_defect_Å": 0.97, "in_the_perfect_film": "Ga at 1.80 Å (4 O), Ga at 1.86 Å (4 O), Zn at 1.99 Å (4 O)", "moved_from_there_Å": 1.0, "in_the_perfect_film_in_r²SCAN": {"C_Q_MHz": 4.97, "η": 0.61}, "C_Q_MHz": {"r²SCAN": 6.75, "LAK": -6.69, "HSE06": 6.93}, "η": {"r²SCAN": 0.95, "LAK": 0.94, "HSE06": 0.92}}, {"nucleus": "⁷¹Ga of atom 48", "is": "the most changed metal within 4 Å", "neighbours": "O at 1.82, 1.86, 1.88 and 1.92 Å; nearest metal Zn at 2.94 Å", "from_the_defect_Å": 3.13, "in_the_perfect_film": "O at 1.83, 1.84, 1.90 and 1.90 Å; nearest metal Zn at 3.16 Å", "moved_from_there_Å": 0.13, "in_the_perfect_film_in_r²SCAN": {"C_Q_MHz": 12.5, "η": 0.64}, "C_Q_MHz": {"r²SCAN": -13.7, "LAK": -13.7, "HSE06": -14.3}, "η": {"r²SCAN": 0.81, "LAK": 0.81, "HSE06": 0.8}}], "other_atoms_within_4_Å": {"columns": "the atom (and its neighbours), its distance from the defect in Å, C_Q in MHz in the perfect film in r²SCAN, the same here in r²SCAN, LAK and HSE06, and η here in r²SCAN", "rows": ["O 164 (GaZn2) 2.08 5.75 5.04 4.70 5.19 0.52", "Ga 59 (4 O) 2.39 17.7 27.7 27.5 28.5 0.31", "Zn 62 (4 O) 2.56 19.6 21.7 22.0 21.7 0.26", "O 122 (Ga2Zn) 2.60 -3.24 4.71 4.34 4.93 0.36", "Ga 35 (5 O, was 4 O) 2.63 20.3 11.7 12.1 12.1 0.42", "O 145 (Ga3) 2.83 6.07 5.78 5.40 5.96 0.30", "O 135 (Ga2Zn2) 2.92 -3.43 3.29 3.12 3.37 0.88", "Zn 71 (4 O) 3.05 -13.5 -14.8 -15.0 -15.4 0.62", "O 167 (Ga2Zn) 3.11 5.71 6.02 5.61 6.21 0.57", "Zn 63 (5 O) 3.23 -19.7 -16.0 -16.4 -16.8 0.57", "O 95 (Ga3) 3.50 4.54 5.80 5.39 6.04 0.14", "O 165 (Ga2Zn2) 3.56 -3.32 3.23 3.04 3.37 0.91", "Ga 3 (4 O) 3.61 11.7 12.9 12.9 13.4 0.16", "O 153 (Ga3) 3.62 6.49 6.37 5.99 6.54 0.21", "O 152 (Ga2Zn) 3.73 5.83 6.03 5.69 6.18 0.45", "Ga 36 (5 O) 3.79 18.0 7.1 7.0 7.1 0.04", "O 121 (Ga3) 3.83 5.68 5.96 5.58 6.17 0.25", "O 87 (Ga2Zn) 3.84 5.73 5.68 5.38 5.84 0.42", "O 114 (Ga3) 3.85 5.22 5.22 4.87 5.36 0.44", "O 89 (Ga2Zn) 3.99 6.05 6.55 6.11 6.75 0.41", "Ga 10 (5 O) 4.00 13.8 13.8 13.9 14.1 0.85"]}, "run_times": ["r²SCAN ground state, with core levels and field gradients, in VASP, 2 runs (174 to 175 atoms): 633 to 769 s each on 16 vCPUs (AMD EPYC, Intel Xeon).", "LAK ground state, with core levels and field gradients, in VASP (175 atoms): 563 s on 16 vCPUs (AMD EPYC).", "HSE06 ground state, with core levels and field gradients, in VASP (175 atoms): 4,325 s on 16 vCPUs (AMD EPYC)."]}